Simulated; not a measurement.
{"property": "core-level binding energies and their shifts (XPS)", "surface": "bare β-Si₃N₄(0001)", "species": "HfCp(NMe2)3 ((cyclopentadienyl)tris(dimethylamido)hafnium), after a reaction on the surface. It is split into C11H22HfN3 (bonded to the surface's N and Si) and H (bonded to the surface's N). Within the adsorbate 1 C–H bond opened.", "structure_from": "r²SCAN+rVV10 in our DFT code relaxed it, after a search with a learned potential. That search was for the whole adsorbate and met this product on the way, so other products may lie lower, and the barrier to it wasn't calculated. In that functional it lies at -6.26 eV from the clean slab and the free adsorbate.", "series": ["Core levels of the products of the adsorption of compounds of Hf on bare β-Si₃N₄(0001), changing the ligands", "Core levels of the products of the adsorption of HfCp(NMe2)3 on β-Si₃N₄(0001), changing how the surface is ended"], "slab": "The slab was cut from the bulk crystal, with five atomic planes. Its lowest layers are held at the bulk's places, and their cut bonds are capped with H. Its top was annealed with the learned potential PET-MAD-S 1.6, and r²SCAN+rVV10 then chose among several forms. Here its cell has 45 Si, 63 N, 41 H, Hf and 11 C in all, on 1.50 nm², which makes 0.67 of the added species per nm². This is the cleaved face, whose threefold Si and twofold N atoms have states in the gap. The crystal's own narrow channels run straight through the slab, to its held back. The clean face is metastable, as a rearranged form of a slab of 123 atoms lies about 1.5 eV lower in r²SCAN+rVV10.", "definition": "A binding energy is the energy that takes one electron out of that atom's core shell, with the other electrons relaxed and the nuclei held, as in the main line of an X-ray photoelectron spectrum (XPS). It counts from the clean face's vacuum level, with the substrate's own lines held where they are on the clean face, as spectra are aligned in practice. A measured spectrum counts from the sample's Fermi level, and so lies several eV lower, so it's the distances between the lines here, the substrate's included, that compare with one. A shift is this line less the other, so that a positive one is a higher binding energy. Its initial-state part is the change in the depth of the shell's Kohn–Sham level without a hole, and its final-state part is the rest, which is negative where the hole is better screened. Satellites, multiplets and vibrations are left out.", "method": "Plane-wave PAW DFT in VASP 6.6.1, in r²SCAN, HSE06 and PBEsol, all on that one structure, with a cutoff of 450 eV, real-space projectors, Gaussian smearing of 0.05 eV, the Γ point, and the Coulomb kernel cut off across the vacuum. The PAW files are Si_GW, N_GW, H, Hf_sv_GW and C. Each energy is the difference of two self-consistent total energies, with and without the hole (ΔSCF). The hole is spherical and has no spin, and the rest of the core is frozen. The runs have no spin. The electron leaves the slab. Our own classical correction turns the thin slab, with a hole in every cell, into a thick solid with one hole. It treats the hole as a charge in a layered dielectric (after Komsa and Pasquarello, Phys. Rev. Lett. 110, 095505, 2013), whose permittivity is the slab's own answer to a field in r²SCAN. With a hole the bands' fillings are held, with few or no empty bands, so VASP's warnings of too few bands and of their order are expected. The energy is minimised until a step gains under 3 meV, or for at most 16 steps (twice, if those still gain over 30), in PBEsol from the ground state's orbitals, and then in each other functional from the last one's. That aims at the state which grows out of the ground state, though where the hole pulls an empty level down, electrons can drift into it. Charges are Bader's, from critic2, and count the hole's own. They're only a rough guide to a shift, since a hole makes its atom's basin swell, and the border between two atoms of one element moves easily. So a species' gain of Bader electrons overstates what the hole draws from the slab, most of all where its atom is bonded to the surface. A bond here is a distance within about 0.4 Å of the sum of two covalent radii.", "scale": "The calculation gives only differences, so each functional is made to match one measured line of each element, which no shift depends on: Hf 4f7/2 at 14.2 eV from the Fermi level in hafnium (as given by the X-Ray Data Booklet), with HSE06 made to match r²SCAN on HfCl4 gas instead; N 1s at 405.52 eV in NH3 gas (as given by Jana and Herbert, 2023); C 1s at 290.84 eV in CH4 gas (as given by Wang and Chong, 2025); Si 2p3/2 at 107.1 eV in SiH4 gas (our estimate from the 107.3 eV that Ozaki et al., 2016 give for Si 2p, which we take for the doublet's centre). ", "known_errors": "Our lab check was on OH, water and small molecules on oxides, half of them on TiO₂. r²SCAN missed 14 measured shifts between two lines of one element in one sample by 0.30 eV on average, or 11% of their mean size (HSE06 by 0.31 eV and PBEsol by 0.29 eV), and by 1.1 at most, and had the right sign in 14 of the 14 of 0.2 eV or more. It missed 4 distances between lines of unlike elements by 0.34 eV on average, or 0.16% (HSE06 by 0.26 eV and PBEsol by 0.53 eV), and by 0.5 at most. That met our own marks. It had no case like this one, with such a species on this sort of substrate, so these values' errors may be larger. A transition metal's own line in a compound is less sure: r²SCAN missed 6 measured shifts of Ti, Cr, Fe and Co between gases by 0.45 eV on average, or 18% (HSE06 by 0.30 eV). The scale of Hf is set in a metallic crystal, and carries over to other materials less well. On such scales r²SCAN's binding energies of gases were off from measurements by -0.1 to +0.1 eV for Sn, -1.2 to -0.3 eV for Ti, -1.1 to -0.3 eV for Cr, +0.3 to +0.4 eV for Fe and +0.2 to +0.9 eV for Co (at most 0.3%), and no other element was tested. A distance between such a line and another element's has that error too, and shifts between like compounds should be surer. On the molecules by which we chose the PAW files, r²SCAN's shifts differed on average from those of all-electron PySCF, whose whole core relaxes, by 0.04 eV for Hf (2%; 3 molecules; 0.25 eV in the final-state part alone), 0.04 eV for N (1%; 8 molecules; 0.02 eV in the final-state part alone), 0.05 eV for C (1%; 10 molecules; 0.03 eV in the final-state part alone) and 0.18 eV for Si (7%; 6 molecules; 0.11 eV in the final-state part alone). In tests on a few insulators and semiconductors, a line moved by 0.03 eV on average and 0.16 at most with the holes twice as far apart, at the same coverage (21 holes, in PBEsol); by 0.03 eV on average and 0.10 at most with a thicker slab (9 holes, in PBEsol); by 0.01 eV on average and 0.08 at most with a finer k-mesh (15 holes, in PBEsol); by 0.03 eV on average and 0.13 at most with a cutoff of 600 eV and exact projectors (9 holes, in r²SCAN). Between our thin slabs of one compound, the distance of the substrate's own lines from each other varies by up to about 0.4 eV (0.7 in SrTiO₃). No shift of a surface species from a free molecule was checked against measurements, and such a one also has the error of the face's vacuum level. The lines are for this coverage, and include the field of the species in the other cells. In three PBEsol tests outside metals, a quarter of the coverage moved a line by 0.14 to 0.37 eV, or 14 to 27% of the species' change to the vacuum level. A line also depends on its structure: bonds 0.02 Å shorter moved one molecule's Hf 4f by 0.22 eV.", "substrate": {"about": "Its own lines are of a hole on one atom near the clean slab's middle, which is only 3 Å under its outermost atoms, moved by their initial-state shifts to the mean of that element's atoms there.", "binding_energy_eV": {"Si 2p3/2": {"r²SCAN": 106.81, "HSE06": 106.81, "PBEsol": 106.73}, "N 1s": {"r²SCAN": 402.64, "HSE06": 402.66, "PBEsol": 402.81}}, "standard_deviation_of_those_atoms'_levels_in_r²SCAN_eV": {"Si": 0.15, "N": 0.25}, "electronic_permittivity_in_the_slab's_middle_in_r²SCAN": 4.3, "change_of_the_vacuum_level_from_the_clean_face's_in_r²SCAN_eV": -1.59}, "lines": [{"line": "Hf 4f7/2", "atom": "Hf1", "which_is": "Hf in C11H22HfN3, bonded to 3 N and 5 C, and to N of the surface", "atoms_like_it_with_itself": 1, "bond_lengths_ang": {"N": [2.09, 2.28, 2.37], "C": [2.47, 2.49, 2.49, 2.52, 2.53], "surface N": [2.34]}, "height_over_the_clean_face's_outermost_heavy_atom_ang": 2.3, "binding_energy_eV": {"r²SCAN": 22.14, "HSE06": 22.09, "PBEsol": 21.84}, "shifts": [{"from": "free HfCp(NMe2)3's Hf bonded to 3 N and 5 C", "eV": {"r²SCAN": 1.69, "HSE06": 1.7, "PBEsol": 1.67}, "initial-state_part_in_r²SCAN_eV": 2.81, "final-state_part_in_r²SCAN_eV": -1.12}], "in_r²SCAN": {"bader_charge_without_and_with_the_hole_e": [2.3, 2.2], "species'_gain_of_bader_electrons_with_the_hole": 0.26, "correction_for_the_hole's_images_already_included_eV": 2.32}}, {"line": "N 1s", "atom": "N2", "which_is": "N in C11H22HfN3, bonded to 2 C and Hf, and to Si of the surface", "atoms_like_it_with_itself": 2, "bond_lengths_ang": {"C": [1.48, 1.5], "Hf": [2.37], "surface Si": [1.86]}, "height_over_the_clean_face's_outermost_heavy_atom_ang": 1.5, "binding_energy_eV": {"r²SCAN": 404.63, "HSE06": 404.69, "PBEsol": 404.79}, "shifts": [{"from": "the substrate's own line", "eV": {"r²SCAN": 1.99, "HSE06": 2.03, "PBEsol": 1.98}, "initial-state_part_in_r²SCAN_eV": 1.87, "final-state_part_in_r²SCAN_eV": 0.12}, {"from": "free HfCp(NMe2)3's N bonded to 2 C and Hf (the mean of 3 such atoms, at 402.88 eV in r²SCAN, which lie from 402.71 to 402.98)", "eV": {"r²SCAN": 1.75, "HSE06": 1.82, "PBEsol": 1.71}, "initial-state_part_in_r²SCAN_eV": 2.78, "final-state_part_in_r²SCAN_eV": -1.03}], "in_r²SCAN": {"bader_charge_without_and_with_the_hole_e": [-1.5, -1.31], "species'_gain_of_bader_electrons_with_the_hole": 0.18, "range_of_the_like_atoms'_initial-state_shifts_from_this_one_eV": [0.0, 0.2], "correction_for_the_hole's_images_already_included_eV": 2.21}}, {"line": "C 1s", "atom": "C3", "which_is": "C in C11H22HfN3, bonded to 2 C and Hf, and to Si of the surface", "atoms_like_it_with_itself": 1, "bond_lengths_ang": {"C": [1.43, 1.43], "Hf": [2.47], "surface Si": [1.88]}, "height_over_the_clean_face's_outermost_heavy_atom_ang": 1.5, "binding_energy_eV": {"r²SCAN": 289.66, "HSE06": 289.78, "PBEsol": 289.83}, "shifts": [{"from": "free HfCp(NMe2)3's C bonded to H, 2 C and Hf", "eV": {"r²SCAN": -0.27, "HSE06": -0.25, "PBEsol": -0.15}, "initial-state_part_in_r²SCAN_eV": 1.03, "final-state_part_in_r²SCAN_eV": -1.3}], "in_r²SCAN": {"bader_charge_without_and_with_the_hole_e": [-0.75, -1.46], "species'_gain_of_bader_electrons_with_the_hole": 0.21, "correction_for_the_hole's_images_already_included_eV": 2.27}}, {"line": "N 1s", "atom": "N4", "which_is": "N in C11H22HfN3, bonded to 2 C and Hf", "atoms_like_it_with_itself": 1, "bond_lengths_ang": {"C": [1.46, 1.46], "Hf": [2.09]}, "height_over_the_clean_face's_outermost_heavy_atom_ang": 4.2, "binding_energy_eV": {"r²SCAN": 403.92, "HSE06": 403.93, "PBEsol": 404.11}, "shifts": [{"from": "the substrate's own line", "eV": {"r²SCAN": 1.28, "HSE06": 1.27, "PBEsol": 1.3}, "initial-state_part_in_r²SCAN_eV": 1.18, "final-state_part_in_r²SCAN_eV": 0.1}, {"from": "free HfCp(NMe2)3's N bonded to 2 C and Hf (the mean of 3 such atoms, at 402.88 eV in r²SCAN, which lie from 402.71 to 402.98)", "eV": {"r²SCAN": 1.04, "HSE06": 1.06, "PBEsol": 1.04}, "initial-state_part_in_r²SCAN_eV": 2.09, "final-state_part_in_r²SCAN_eV": -1.05}], "in_r²SCAN": {"bader_charge_without_and_with_the_hole_e": [-1.25, -1.18], "species'_gain_of_bader_electrons_with_the_hole": 0.19, "correction_for_the_hole's_images_already_included_eV": 2.47}}, {"line": "C 1s", "atom": "C5", "which_is": "C in C11H22HfN3, bonded to 3 H and N", "atoms_like_it_with_itself": 6, "bond_lengths_ang": {"H": [1.09, 1.09, 1.09], "N": [1.48]}, "height_over_the_clean_face's_outermost_heavy_atom_ang": 2.1, "binding_energy_eV": {"r²SCAN": 290.96, "HSE06": 290.99, "PBEsol": 290.94}, "shifts": [{"from": "free HfCp(NMe2)3's C bonded to 3 H and N", "eV": {"r²SCAN": 0.21, "HSE06": 0.22, "PBEsol": 0.21}, "initial-state_part_in_r²SCAN_eV": 1.31, "final-state_part_in_r²SCAN_eV": -1.1}], "in_r²SCAN": {"bader_charge_without_and_with_the_hole_e": [0.3, -0.81], "species'_gain_of_bader_electrons_with_the_hole": 0.15, "range_of_the_like_atoms'_initial-state_shifts_from_this_one_eV": [-0.25, 0.35], "correction_for_the_hole's_images_already_included_eV": 2.25}}, {"line": "C 1s", "atom": "C6", "which_is": "C in C11H22HfN3, bonded to H, 2 C and Hf", "atoms_like_it_with_itself": 4, "bond_lengths_ang": {"H": [1.08], "C": [1.41, 1.43], "Hf": [2.49]}, "height_over_the_clean_face's_outermost_heavy_atom_ang": 2.5, "binding_energy_eV": {"r²SCAN": 290.26, "HSE06": 290.36, "PBEsol": 290.33}, "shifts": [{"from": "free HfCp(NMe2)3's C bonded to H, 2 C and Hf", "eV": {"r²SCAN": 0.33, "HSE06": 0.33, "PBEsol": 0.35}, "initial-state_part_in_r²SCAN_eV": 1.42, "final-state_part_in_r²SCAN_eV": -1.09}], "in_r²SCAN": {"bader_charge_without_and_with_the_hole_e": [-0.24, -1.31], "species'_gain_of_bader_electrons_with_the_hole": 0.19, "range_of_the_like_atoms'_initial-state_shifts_from_this_one_eV": [-0.18, 0.23], "correction_for_the_hole's_images_already_included_eV": 2.3}}, {"line": "Si 2p3/2", "atom": "Si7", "which_is": "surface Si bonded to 3 N, and to N of the species", "atoms_like_it_with_itself": 2, "bond_lengths_ang": {"N": [1.64, 1.75, 1.79], "species N": [1.86]}, "height_over_the_clean_face's_outermost_heavy_atom_ang": -0.2, "binding_energy_eV": {"r²SCAN": 106.37, "HSE06": 106.41, "PBEsol": 106.32}, "shifts": [{"from": "the substrate's own line", "eV": {"r²SCAN": -0.44, "HSE06": -0.4, "PBEsol": -0.41}, "initial-state_part_in_r²SCAN_eV": -0.36, "final-state_part_in_r²SCAN_eV": -0.08}], "in_r²SCAN": {"bader_charge_without_and_with_the_hole_e": [3.04, 2.92], "range_of_the_like_atoms'_initial-state_shifts_from_this_one_eV": [0.0, 0.09], "correction_for_the_hole's_images_already_included_eV": 2.08}}, {"line": "N 1s", "atom": "N8", "which_is": "surface N bonded to 3 Si, and to Hf of the species", "atoms_like_it_with_itself": 1, "bond_lengths_ang": {"Si": [1.79, 1.79, 1.83], "species Hf": [2.34]}, "height_over_the_clean_face's_outermost_heavy_atom_ang": 0.0, "binding_energy_eV": {"r²SCAN": 402.66, "HSE06": 402.71, "PBEsol": 402.84}, "shifts": [{"from": "the substrate's own line", "eV": {"r²SCAN": 0.02, "HSE06": 0.05, "PBEsol": 0.03}, "initial-state_part_in_r²SCAN_eV": 0.25, "final-state_part_in_r²SCAN_eV": -0.23}], "in_r²SCAN": {"bader_charge_without_and_with_the_hole_e": [-2.25, -1.72], "correction_for_the_hole's_images_already_included_eV": 2.12}}, {"line": "N 1s", "atom": "N9", "which_is": "surface N bonded to H and 2 Si", "atoms_like_it_with_itself": 1, "bond_lengths_ang": {"H": [1.01], "Si": [1.65, 1.78]}, "height_over_the_clean_face's_outermost_heavy_atom_ang": -0.3, "binding_energy_eV": {"r²SCAN": 404.43, "HSE06": 404.49, "PBEsol": 404.45}, "shifts": [{"from": "the substrate's own line", "eV": {"r²SCAN": 1.8, "HSE06": 1.83, "PBEsol": 1.64}, "initial-state_part_in_r²SCAN_eV": 1.57, "final-state_part_in_r²SCAN_eV": 0.23}], "in_r²SCAN": {"bader_charge_without_and_with_the_hole_e": [-1.96, -1.57], "correction_for_the_hole's_images_already_included_eV": 2.01}}, {"line": "Si 2p3/2", "atom": "Si10", "which_is": "surface Si bonded to 3 N, and to C of the species", "atoms_like_it_with_itself": 1, "bond_lengths_ang": {"N": [1.64, 1.76, 1.83], "species C": [1.88]}, "height_over_the_clean_face's_outermost_heavy_atom_ang": -0.2, "binding_energy_eV": {"r²SCAN": 106.07, "HSE06": 106.11, "PBEsol": 106.03}, "shifts": [{"from": "the substrate's own line", "eV": {"r²SCAN": -0.73, "HSE06": -0.7, "PBEsol": -0.69}, "initial-state_part_in_r²SCAN_eV": -0.64, "final-state_part_in_r²SCAN_eV": -0.09}], "in_r²SCAN": {"bader_charge_without_and_with_the_hole_e": [3.0, 2.76], "correction_for_the_hole's_images_already_included_eV": 2.09}}], "agreement_of_the_functionals": {"shifts_whose_sign_they_agree_on": 11, "shifts_whose_sign_they_disagree_on": 0, "other_shifts_within_0.1_eV_of_zero_in_one_or_more": 1, "their_mean_span": "0.06 eV, or 6% of the shifts' mean size"}, "clean_face's_top_atoms'_binding_energies_in_r²SCAN_eV": ["N bonded to 3 Si, 0.0 Å deep: 404.16", "Si bonded to 3 N, 0.5 Å deep: 107.24", "N bonded to 2 Si, 0.2 Å deep: 401.74", "Si bonded to 4 N, 1.6 Å deep: 106.64", "N bonded to 3 Si, 1.7 Å deep: 402.12", "N bonded to 3 Si, 1.7 Å deep: 402.98"], "structure": {"about": "In Å, with z along the outward normal. The atoms with lines are numbered, and the rest of the species and the slab's nearest atoms follow.", "cell_ang": [[13.158, 0.0, 0.0], [-6.579, 11.395, 0.0], [0.0, 0.0, 24.0]], "atoms": ["Hf1 0.00 0.00 0.00", "N2 2.05 0.85 -0.83", "C3 -1.82 1.43 -0.87", "N4 0.74 -0.64 1.84", "C5 3.33 0.36 -0.25", "C6 -1.18 2.18 0.16", "Si7 1.76 0.22 -2.55", "N8 0.00 0.08 -2.34", "N9 -4.20 2.55 -2.60", "Si10 -1.04 1.57 -2.57", "C -2.46 0.34 -0.20", "C -2.20 0.42 1.18", "C -1.39 1.56 1.41", "H -3.00 -0.44 -0.72", "H -2.56 -0.27 1.93", "H -1.02 1.92 2.35", "H -0.59 3.07 -0.03", "C 1.99 -1.37 2.06", "C 0.15 -0.52 3.17", "H 2.66 -0.80 2.72", "H 1.80 -2.33 2.56", "H 2.52 -1.57 1.14", "H -0.82 -0.03 3.17", "H 0.03 -1.51 3.63", "H 0.81 0.06 3.84", "C 1.97 2.29 -0.44", "H 3.47 -0.70 -0.47", "H 4.16 0.91 -0.71", "H 3.33 0.54 0.82", "H 2.93 2.77 -0.62", "H 1.22 2.80 -1.05", "H 1.73 2.35 0.63", "C 0.82 -2.70 -0.51", "N -0.49 -2.07 -0.83", "C -1.55 -2.89 -0.21", "H 1.65 -2.04 -0.78", "H 0.83 -2.95 0.55", "H 0.96 -3.60 -1.10", "H -2.52 -2.50 -0.49", "H -1.43 -2.85 0.88", "H -1.46 -3.92 -0.55", "H -4.41 1.94 -1.81", "N 2.51 -1.23 -2.59", "N -0.15 2.95 -2.60", "Si -5.01 3.97 -2.81", "N 2.12 1.14 -4.00", "N -2.01 1.44 -4.03", "Si -3.69 1.63 -4.04", "Si -0.84 -1.49 -2.56", "N 0.06 -4.81 -2.59", "N -2.47 -1.39 -2.60", "N 4.09 2.56 -2.57", "N -4.43 4.90 -4.05", "N -6.64 3.87 -2.29", "N -4.44 0.10 -3.95", "N -4.18 2.52 -5.47", "Si 1.69 0.29 -5.46", "Si -1.05 1.49 -5.48", "Si 2.84 -2.09 -3.95", "N -0.23 -2.31 -3.98", "Si 0.42 3.68 -3.96", "Si 0.46 -3.89 -3.97", "Si 5.66 2.44 -2.82", "Si 3.14 2.52 -3.98", "N -0.03 0.09 -5.45"]}, "run_times": ["the ground state of a slab in VASP, in PBEsol and then r²SCAN and then HSE06, with its answer to a field (161 atoms): 2,177 s on 16 vCPUs (AMD EPYC).", "a core hole of a slab in VASP, in PBEsol and then r²SCAN and then HSE06, 10 runs (161 atoms): 975 to 1,644 s each on 16 vCPUs (AMD EPYC, Intel Xeon)."]}